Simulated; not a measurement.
{"material": "WSe₂ on MoSe₂", "family": "stacked monolayers of transition-metal dichalcogenides", "design": {"first": "MoSe2", "second": "WSe2"}, "what": "The band offsets of one monolayer on another. The barrier for an electron is the second sheet's conduction edge less the first's, and for a hole the first's valence edge less the second's. Where a sheet's two faces are of different elements, the one named last faces the other sheet. A polar sheet's free structure may be given either way up. No sheet's stability was tested. Structures are Cartesian, in Å.", "method": "Each free sheet is relaxed in r²SCAN+rVV10 within its structure type, after a rough relaxation in PBEsol. Its band edges against the vacuum are HSE06's, with r²SCAN's shift by spin–orbit coupling. A slightly strained common cell, relaxed in r²SCAN+rVV10, adds the dipole that joining makes. It stands for a twisted or incommensurate stack, on which the spacing and binding depend. The sheets' mixing of states and screening of each other are left out, as are excitons, and an alloy is one ordered cell. All is in VASP, without spin polarisation.", "check_against_measurements": {"summary": "Five measured barriers for electrons, all between dichalcogenides of Mo, W or Pt, were missed by 0.07 eV on average, and the difference between two that share a sheet by 0.13 eV, against 0.29 for predicting no change. Three are differences of excitons' energies that neglect their binding, so are probably too small (Baranowski 2017, Catanzaro 2023, Zhao 2024), one is converted from a valence offset (Li 2021, with Goryca 2019's gaps), and the only one from tunnelling spectra was missed by 0.26 eV (Zhang 2025). No polar sheet, no sheet of Zr, Hf or Pd, and no gap or binding energy was checked.", "properties": {"barrier for electrons": {"bar": "missed, with only five measured junctions and four independent changes, where it asks for six of each (their error in a change was 0.13 eV, against 0.29 for predicting none)", "least_change_taken_as_resolved": "0.3 eV"}}, "failed": {"barrier for holes": "an error in a change of 1.12 eV, against a bar of 0.35 and 1.07 for predicting no change, mostly through three doubtful measurements among nine"}}, "caution": "Some of these results are doubtful; see the notes after them.", "first": {"name": "MoSe2", "formula": "MoSe2", "structure_type": "trigonal prisms, like MoS₂", "edges_against_the_facing_vacuum_eV": {"r2SCAN": {"valence": -5.551, "conduction": -3.987}, "HSE06": {"valence": -5.744, "conduction": -3.84}, "HSE06_with_spin_orbit_shift": {"valence": -5.643, "conduction": -3.849}}, "edges_in_this_cell's_zone": ["K", "K"], "gap_eV": 1.795, "least_direct_gap_eV": 1.795, "vacuum_rise_from_far_to_facing_side_eV": 0.0, "before_relaxing": {"symbols": ["Se", "Mo", "Se"], "cell": [[3.3536, 0.0, 0.0], [-1.6768, 2.904303, 0.0], [0.0, 0.0, 17.349461]], "positions": [[-0.0, 1.936202, 7.0], [0.0, 0.0, 8.674731], [-0.0, 1.936202, 10.349461]]}, "relaxed": {"symbols": ["Se", "Mo", "Se"], "cell": [[3.307754, 0.0, 0.0], [-1.653877, 2.864599, 0.0], [0.0, 0.0, 17.318361]], "positions": [[-0.0, 1.909733, 7.0], [-0.0, 0.0, 8.65918], [-0.0, 1.909733, 10.318361]]}}, "second": {"name": "WSe2", "formula": "WSe2", "structure_type": "trigonal prisms, like MoS₂", "edges_against_the_facing_vacuum_eV": {"r2SCAN": {"valence": -5.308, "conduction": -3.622}, "HSE06": {"valence": -5.493, "conduction": -3.472}, "HSE06_with_spin_orbit_shift": {"valence": -5.248, "conduction": -3.527}}, "edges_in_this_cell's_zone": ["K", "K"], "gap_eV": 1.72, "least_direct_gap_eV": 1.72, "vacuum_rise_from_far_to_facing_side_eV": -0.0, "before_relaxing": {"symbols": ["Se", "W", "Se"], "cell": [[3.3667, 0.0, 0.0], [-1.68335, 2.915648, 0.0], [0.0, 0.0, 17.362545]], "positions": [[-0.0, 1.943765, 7.0], [0.0, 0.0, 8.681272], [-0.0, 1.943765, 10.362545]]}, "relaxed": {"symbols": ["Se", "W", "Se"], "cell": [[3.304491, 0.0, 0.0], [-1.652245, 2.861773, 0.0], [0.0, 0.0, 17.333978]], "positions": [[-0.0, 1.907849, 7.0], [-0.0, 0.0, 8.666989], [-0.0, 1.907849, 10.333978]]}}, "alignment": "type II, with electrons in MoSe₂ and holes in WSe₂, 1.44 eV apart", "barriers_from_first_into_second_eV": {"electron": 0.276, "hole": -0.351}, "stack": {"principal_strains": [[-0.0005, -0.0005], [0.0005, 0.0005]], "spacing_A": 3.547, "rigid_binding_meV_per_A2": 17.39, "rise_of_second_sheet_by_the_dipole_eV": -0.045, "before_relaxing": {"symbols": ["Se", "Mo", "Se", "Se", "Mo", "Se", "Se", "Mo", "Se", "Se", "Mo", "Se", "Se", "Mo", "Se", "Se", "Mo", "Se", "Se", "Mo", "Se", "Se", "W", "Se", "Se", "W", "Se", "Se", "W", "Se", "Se", "W", "Se", "Se", "W", "Se", "Se", "W", "Se", "Se", "W", "Se"], "cell": [[8.747179, 0.0, 0.0], [4.37359, 7.575279, 0.0], [0.0, 0.0, 23.928339]], "positions": [[8.747179, 5.050186, 7.0], [7.497582, 6.493097, 8.65918], [8.747179, 5.050186, 10.318361], [3.123993, 3.968003, 7.0], [10.621575, 5.410914, 8.65918], [3.123993, 3.968003, 10.318361], [6.247985, 2.88582, 7.0], [4.998388, 4.328731, 8.65918], [6.247985, 2.88582, 10.318361], [9.371978, 1.803638, 7.0], [8.122381, 3.246548, 8.65918], [9.371978, 1.803638, 10.318361], [3.748791, 0.721455, 7.0], [2.499194, 2.164366, 8.65918], [3.748791, 0.721455, 10.318361], [11.246373, 7.214551, 7.0], [5.623186, 1.082183, 8.65918], [11.246373, 7.214551, 10.318361], [5.623187, 6.132369, 7.0], [0.0, 0.0, 8.65918], [5.623187, 6.132369, 10.318361], [10.931575, 4.859458, 16.928339], [10.306776, 6.663097, 15.26135], [10.931575, 4.859458, 13.594361], [7.807583, 3.777276, 16.928339], [7.182784, 5.580914, 15.26135], [7.807583, 3.777276, 13.594361], [1.559598, 1.61291, 16.928339], [9.681978, 3.416548, 15.26135], [1.559598, 1.61291, 13.594361], [4.68359, 2.695093, 16.928339], [4.058791, 4.498731, 15.26135], [4.68359, 2.695093, 13.594361], [7.182784, 0.530727, 16.928339], [6.557985, 2.334366, 15.26135], [7.182784, 0.530727, 13.594361], [8.432381, 7.023824, 16.928339], [3.433993, 1.252183, 15.26135], [8.432381, 7.023824, 13.594361], [5.308389, 5.941641, 16.928339], [0.31, 0.17, 15.26135], [5.308389, 5.941641, 13.594361]]}, "relaxed": {"symbols": ["Se", "Mo", "Se", "Se", "Mo", "Se", "Se", "Mo", "Se", "Se", "Mo", "Se", "Se", "Mo", "Se", "Se", "Mo", "Se", "Se", "Mo", "Se", "Se", "W", "Se", "Se", "W", "Se", "Se", "W", "Se", "Se", "W", "Se", "Se", "W", "Se", "Se", "W", "Se", "Se", "W", "Se"], "cell": [[8.747179, 0.0, 0.0], [4.37359, 7.575279, 0.0], [0.0, 0.0, 24.202107]], "positions": [[8.747134, 5.050274, 7.0], [7.498783, 6.49375, 8.660447], [8.748177, 5.050602, 10.323583], [3.124192, 3.967919, 7.001245], [10.621457, 5.409843, 8.660475], [3.124874, 3.966782, 10.322685], [6.247844, 2.885672, 7.001314], [4.998925, 4.328039, 8.661029], [6.249555, 2.885692, 10.323967], [9.371829, 1.803435, 7.001073], [8.121848, 3.247239, 8.660621], [9.36823, 1.805177, 10.320224], [3.748707, 0.721557, 7.001262], [2.498836, 2.164606, 8.661182], [3.747918, 0.723673, 10.323068], [11.246419, 7.214593, 7.001075], [5.622891, 1.08217, 8.66179], [11.244757, 7.210275, 10.320181], [5.623098, 6.132433, 7.000811], [-0.000675, 5.4e-05, 8.660327], [5.625735, 6.133719, 10.315449], [10.931631, 4.859437, 17.201494], [10.306915, 6.663485, 15.534927], [10.929946, 4.861602, 13.866523], [7.806856, 3.777099, 17.201524], [7.183203, 5.580258, 15.535155], [7.806951, 3.775815, 13.865085], [1.55965, 1.61292, 17.201652], [9.681933, 3.416873, 15.534633], [1.563656, 1.612236, 13.86877], [4.684169, 2.695182, 17.201436], [4.057718, 4.49797, 15.535358], [4.682933, 2.694467, 13.865124], [7.182879, 0.530573, 17.20158], [6.557667, 2.33473, 15.534847], [7.183448, 0.534443, 13.868959], [8.432445, 7.024158, 17.201631], [3.434831, 1.252135, 15.535056], [8.432639, 7.022464, 13.866963], [5.3086, 5.941733, 17.202107], [0.310437, 0.170595, 15.535846], [5.306343, 5.939898, 13.873555]]}}, "notes_on_the_results": {"warnings": ["One barrier is too near zero for this method to settle the type of alignment."]}, "run_times": ["r²SCAN+rVV10 relaxation of a free sheet in VASP, on 10×10 k-points, 2 runs (3 atoms): 293 to 314 s each on 16 vCPUs (Intel Xeon).", "r²SCAN and HSE06 bands of a free sheet in VASP, on 18×18 k-points, 2 runs (3 atoms): 209 to 258 s each on 16 vCPUs (Intel Xeon).", "r²SCAN bands of a free sheet with spin–orbit coupling in VASP, on 36×36 k-points, 2 runs (3 atoms): 449 to 575 s each on 16 vCPUs (AMD EPYC, Intel Xeon).", "r²SCAN+rVV10 search for the stack's spacing in VASP, on 3×3 k-points (42 atoms): 1,684 s on 16 vCPUs (AMD EPYC).", "r²SCAN+rVV10 relaxation of the stack in VASP, on 3×3 k-points (42 atoms): 1,102 s on 16 vCPUs (AMD EPYC).", "r²SCAN+rVV10 energy and dipole of the stack in VASP, on 3×3 k-points (42 atoms): 461 s on 16 vCPUs (Intel Xeon).", "r²SCAN+rVV10 energy and dipole of the stack's lower sheet in VASP, on 3×3 k-points (21 atoms): 437 s on 16 vCPUs (AMD EPYC).", "r²SCAN+rVV10 energy and dipole of the stack's upper sheet in VASP, on 3×3 k-points (21 atoms): 437 s on 16 vCPUs (AMD EPYC)."]}